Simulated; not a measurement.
{"material": "amorphous Hf₂₈La₂₆Si₂₃Ta₂₃ oxide", "family": "amorphous high-κ oxides", "design": {"base": "Hf", "second": "La", "second_percent": 26, "third": "Si", "third_percent": 23, "fourth": "Ta", "fourth_percent": 23, "nitrogen": 0}, "nominal_atomic_percent": {"Hf": 9.38, "La": 8.71, "O": 66.5, "Si": 7.71, "Ta": 7.71}, "method": "The learned potential PET-MAD-S 1.6 cooled 6 melts of about 98 atoms (starting temperature 4100 to 4500 K) at 90 to 99 K/ps, with its pressure corrected to DFT's, to 45% of their starting temperature, and then to 300 K in a few ps. r²SCAN+rVV10 then relaxed each glass's atoms and volume at 0 K. Springs kept the hot anions from pairing. So fast a quench leaves more disorder than a real glass has, and the composition may really crystallise or unmix. VASP then calculated the cells in r²SCAN+rVV10 at one k-point, without spin. A cell counts as relaxed if no force is over 0.15 eV/Å. A learned potential proposes how the ions follow a strain or a field, and directions in which it slides are pinned. That can leave one cell's modulus a fifth too high. The moduli are Voigt's averages, an upper bound. Neighbours are counted within 1.32 times the cation's usual distance to its three nearest anions, and their means are over the cations. The mean bond length averages each kind of bond's median. The formation energy is from the elements' crystals and molecules, whose runs had their own cutoff and k-meshes, with no correction. The electrons' responses are plain r²SCAN's. The spectrum is of independent electrons on a finer mesh, with the empty bands raised by HSE06's shift. Tauc's line is fitted where α is 30,000 to 200,000 per cm, and no gap is given where it ends well below the cells' lowest transitions. The index is at 633 nm, from ε∞ in a finite field, with that spectrum's dispersion.", "check_against_measurements": {"summary": "Against measurements on dense films and bulk glasses of oxides and oxynitrides, this method's mean error, and its root-mean-square error in a change, were: density 1% low and 5% (45 cases); Young's modulus 18% low and 21% (29 cases); index 1% high and 3% (34 cases); dielectric constant κ 3% low and 37% (76 cases); Tauc gap 13% low and 23% (31 cases, and 1 with no value). Over amorphous materials of all sorts, they were 1% high and 2% for 50 bond lengths, and 1% high and 13% for 53 coordination numbers. No formation energy or thermal conductivity was compared.", "properties": {"density": {"bar": "met", "least_change_taken_as_resolved": "12%"}, "Young's modulus": {"bar": "missed, with an error in a change of 21% (23% among films), against a bar of 11% and 64% for predicting no change", "least_change_taken_as_resolved": "26%"}, "refractive index": {"bar": "missed, with an error in a change of 4.1% among films, against a bar of 3.5% and 19% for predicting no change", "least_change_taken_as_resolved": "7%"}, "dielectric constant κ": {"bar": "missed, with an error in a change of 37% (45% among films), against a bar of 15% and 90% for predicting no change", "least_change_taken_as_resolved": "57%"}, "Tauc gap": {"bar": "missed, with an error in a change of 23%, against a bar of 9% and 39% for predicting no change", "least_change_taken_as_resolved": "26%"}, "mean bond length": {"bar": "missed, with an error in a change of 2.7% among films, against a bar of 2% and 22% for predicting no change", "least_change_taken_as_resolved": "4%"}, "mean coordination number": {"bar": "missed, with an error in a change of 13% (15% among films), against a bar of 10% and 69% for predicting no change", "least_change_taken_as_resolved": "17%"}}}, "density_g_per_cm3": {"mean": 6.675, "standard_error": 0.085, "cells": 6}, "youngs_modulus_gpa": {"mean": 95.186, "standard_error": 5.556, "cells": 6}, "refractive_index": {"mean": 1.958, "standard_error": 0.015, "cells": 4}, "static_dielectric_constant": {"mean": 16.434, "standard_error": 0.709, "cells": 4}, "tauc_gap_ev": {"mean": 5.207, "standard_error": 0.042, "cells": 4}, "mean_coordination": {"mean": 5.853, "standard_error": 0.049, "cells": 6}, "mean_bond_length_angstrom": {"mean": 2.123, "standard_error": 0.007, "cells": 6}, "formation_energy_ev_per_atom": {"mean": -3.425, "standard_error": 0.015, "cells": 6}, "reuss_lower_bound_on_youngs_modulus_gpa": 80.075, "neighbours": {"Hf": {"O": {"number": 6.182, "median_distance_angstrom": 2.083}}, "La": {"O": {"number": 7.412, "median_distance_angstrom": 2.504}}, "O": {"Hf": {"number": 0.87, "median_distance_angstrom": 2.083}, "La": {"number": 0.967, "median_distance_angstrom": 2.504}, "Si": {"number": 0.473, "median_distance_angstrom": 1.63}, "Ta": {"number": 0.639, "median_distance_angstrom": 1.965}}, "Si": {"O": {"number": 4.022, "median_distance_angstrom": 1.63}}, "Ta": {"O": {"number": 5.556, "median_distance_angstrom": 1.965}}}, "spectrum": {"note": "Near and below the gap it includes the defect states that so fast a quench leaves.", "photon_energy_ev": [4.2, 4.7, 5.2, 5.7, 6.2, 6.7, 7.2, 7.7, 8.2], "epsilon_2": [0.0, 0.001, 0.04, 0.362, 1.356, 2.434, 3.396, 3.809, 3.851]}, "notes_on_the_results": {"remarks": ["HSE06's highest filled and lowest empty levels at Γ, which may be a defect's, lie 4.90, 5.03, 4.68, 4.94 eV apart in the cells. It puts the six levels on each side of the gap 1.11 eV further apart, on average, than r²SCAN does.", "Tauc's line is fitted to the cells' mean r²SCAN spectrum of independent electrons, raised by that much, where α is 30,000 to 200,000 cm⁻¹. α first reaches 10,000 cm⁻¹ at 5.35 eV and 100,000 cm⁻¹ at 6.00 eV.", "The cells' own indices are 1.946, 2.001, 1.951, 1.931, and those cells' mean density is 6.700 g/cm³."]}, "run_times": ["melt and quench on the learned potential PET-MAD-S 1.6 (with VASP's single points, to correct its pressure), 6 runs (96 to 99 atoms): 5,484 to 6,469 s each on 4 vCPUs (AMD EPYC).", "r²SCAN+rVV10 relaxation in VASP, 6 runs (96 to 99 atoms): 451 to 2,777 s each on 16 vCPUs (AMD EPYC, Intel Xeon).", "r²SCAN response to a field in VASP, 4 runs (98 to 99 atoms): 1,423 to 3,649 s each on 16 vCPUs (AMD EPYC, Intel Xeon).", "r²SCAN+rVV10 force constants in VASP, 4 runs (98 to 99 atoms): 744 to 1,564 s each on 16 vCPUs (AMD EPYC, Intel Xeon).", "r²SCAN+rVV10 elastic constants in VASP, 6 runs (96 to 99 atoms): 755 to 6,567 s each on 16 vCPUs (AMD EPYC, Intel Xeon).", "HSE06 levels in VASP, 4 runs (98 to 99 atoms): 221 to 335 s each on 16 vCPUs (AMD EPYC).", "r²SCAN optical spectrum in VASP, 4 runs (98 to 99 atoms): 553 to 999 s each on 16 vCPUs (AMD EPYC, Intel Xeon)."]}